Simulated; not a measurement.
{"formula": "B6As", "space_group": "R-3m", "property": "surface energy and band edges", "of": {"face": "(0 0 0 1)", "terminations": ["As, with 3 B at 0.46 Å beneath it as cut", "3 B, with 3 B at 1.15 Å beneath it as cut"]}, "method": {"name": "r²SCAN on a slab", "program": "dft"}, "notes": ["The cut breaks 27.6 B–B (1.78 to 1.81 Å) and 3.1 As–As (2.39 Å) bonds per nm², for the two new faces together.", "The slab's two sides differ, so its energy and stress are their means, and any pair of numbers is in the order of the terminations.", "The slab is bare and stoichiometric. A learned potential (PET-OMat) chose its cut.", "The remaining notes are on the crystal's structure and ground state.", "The gap in r²SCAN is typically 20 to 30% too narrow, by our tests."], "caution": "Some of these results are doubtful; see the notes after them.", "structure": {"cell": {"a": 6.132, "c": 11.896}, "sites": [["B", "18h", 0.1033, 0.8967, 0.3816], ["B", "18h", 0.1503, 0.8497, 0.5279], ["As", "6c", 0, 0, 0.1004]], "relaxed_in": "r²SCAN", "starting_structure": "a calculated one from the Materials Project", "slab": {"atoms": 70, "thickness_A": 19.8, "surface_cell": {"a": 6.13, "b": 6.13, "gamma": 120.0}}}, "values": {"mean_surface_energy_J_per_m2": null, "ionisation_energy_eV": null, "electron_affinity_eV": null}, "ground_state": {"method": "r²SCAN", "program": "dft", "energy_above_hull_meV_per_atom": 0, "magnetic_order": "none"}, "notes_on_the_results": {"notes": ["As cut, the slab has an electric field inside, from a polar cut or from charge that passes between its sides, and it wasn't relaxed. Another termination of this face needn't have one. Such a field tilts a slab's levels, and makes its energy depend on its thickness. So its figures are unreliable, and none is given as a value."], "on_the_method": {"known_error": "None applies, since it gives no value."}}, "run_times": {"this_property": ["The learned potential PET-OMat, first guess at the structure, which DFT may not use (14 atoms): 12 s on 4 vCPUs (Intel Xeon).", "The learned potential PET-OMat, screening and relaxations of candidate slabs, 3 runs (at most 128 atoms): from 2.1 min (1 face) to 6.5 min (12 faces) on 16 vCPUs, summing to 11 min.", "r²SCAN relaxation in a fixed cell, 2 runs (cell with vacuum): 21 s (42 atoms, 12 k-points, 6 steps) and 91 s (84 atoms, 6 k-points, 11 steps) on 4 vCPUs (AMD EPYC).", "r²SCAN relaxation in a fixed cell, 4 runs (cell with vacuum): from 10 s (42 atoms, 9 k-points, 6 steps) to 49 s (140 atoms, 6 k-points, 5 steps) on 16 vCPUs (AMD EPYC), summing to 1.7 min.", "r²SCAN single point, 7 runs (cell with vacuum): from 11 s (70 atoms, 16 k-points) to 82 s (140 atoms, 12 k-points) on 16 vCPUs (AMD EPYC), summing to 3.8 min.", "r²SCAN single point, 8 runs: from 9 s (14 atoms, 112 k-points) to 33 s (14 atoms, 1,377 k-points) on 4 vCPUs, summing to 2.2 min.", "r²SCAN single point with band energies, 3 runs (cell with vacuum): from 19 s (70 atoms, 16 k-points, bands at 7 k-points) to 2.2 min (140 atoms, 12 k-points, bands at 16 k-points) on 16 vCPUs (AMD EPYC), summing to 3.3 min.", "r²SCAN single point with band energies, 2 runs (14 atoms, bands at 1 k-point): 6 s (80 k-points) and 6 s (4×4×4 k-mesh) on 4 vCPUs (AMD EPYC).", "HSE06 single point with band energies (14 atoms, 80 k-points, bands at 5 k-points): 20 s on 16 vCPUs (Intel Xeon).", "HSE06 single point, 3 runs (cell with vacuum): from 43 s (42 atoms, 4 k-points) to 20 min (84 atoms, 4 k-points) on 16 vCPUs (AMD EPYC), summing to 23 min.", "Together these used 12 vCPU-hours.", "These runs were for 4 cuts of its faces together."]}}